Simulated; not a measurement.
{"reaction": "In(OH)2 → In(OH) + OH", "what": "Loss of OH from dihydroxoindium as a radical, in the gas", "ligands": {"OH": "hydroxo"}, "about": "Each species is calculated as one uncharged molecule in vacuum, in its lowest form found, whatever its form in a real solid, liquid or vapour. Molecules are chosen to fill series, and some have never been made.", "series": ["Loss of OH from M(OH)2 as a radical, in the gas", "Loss of X from InX2 as a radical, in the gas", "Loss of OH from In(OH)ₙ as a radical, in the gas"], "method": {"program": "The DFT code, in Gaussian basis sets, with all electrons and scalar relativity (X2C).", "structures": "Shapes, conformers and spins were searched with the learned potential OrbMol-v2. The lowest few of each spin were then relaxed in PBE0-D3(BJ), which also gave the harmonic vibrations. That used x2c-TZVPPall on C and H, and the energies' basis on other atoms.", "energies": "Single points on those structures, each with a search for lower electronic states, in x2c-TZVPPall (quadruple zeta from K on) with added diffuse functions, and with no counterpoise correction. Open shells are unrestricted, and so is a singlet where that lowers it. Each species has the spin that is lowest in ωB97M-V, which is the main method. ωB97M(2) is a double hybrid.", "CCSD(T)": "On restricted Hartree–Fock orbitals, in x2c-TZVPPall, plus MP2's change on going to x2c-QZVPPall with added diffuse functions. Hf to Hg instead have cc-pwCVTZ-PP and cc-pwCVQZ-PP, with core potentials. The valence is correlated, with any shells just under it, and the rest is frozen. It isn't extrapolated to a complete basis.", "thermal_terms": "An ideal gas at 1 bar, of rigid rotors with PBE0-D3(BJ)'s unscaled harmonic vibrations. The entropy of modes under about 100 cm⁻¹ is damped by Grimme's formula. Only one conformer counts, so entropies and free energies of floppy molecules are rough. All the methods share these terms, and the spin–orbit shift.", "charges_and_bond_orders": "Intrinsic charges and spin populations come from the DFT code's own form of intrinsic atomic orbitals, and bond orders are Wiberg–Mayer indices in similar orbitals.", "spin_orbit_coupling": "Its shift is that of self-consistent two-component PBE0, in a triple-zeta basis with spin–orbit core potentials on heavy atoms. A light degenerate radical has its first-order lowering instead, and a free F, Cl or Br atom has its hydride's shift plus that lowering (an atom's from the DFT code's built-in PBE atom)."}, "check_against_measurements": "This reaction counts as unchecked, as the check had too few cases like it. On 36 measured main-group bond enthalpies (nearly all to H, halogens or alkyls, and none of them to Ga or In), ωB97M-V is off by a mean of 10 kJ/mol (3.1%), and passes the marks that were set beforehand.", "check_of_the_search": "Of 139 random reactions that were searched again, with 2.5 times the effort and other random starts, 0 of 263 species and 2 of 32 saddles came out over 4 kJ/mol lower. The largest fall in a barrier was 41 kJ/mol (13%). The reaction enthalpies moved by a mean of 0.1 kJ/mol (0.04%). That leaves out 1 whose repeat hadn't ended.", "products_less_reactants": {"enthalpy_at_298_K_kJ_per_mol": {"ωB97M-V": 172.7, "PBE0-D3(BJ)": 173.2, "r²SCAN-D4": 187.4, "ωB97M(2)": 174.6, "CCSD(T)": 162.0}, "agreement": "The 5 values agree on its sign. They span 25 kJ/mol, or 15% of ωB97M-V's.", "its_parts_kJ_per_mol": {"ωB97M-V electronic energy": 182.9, "spin–orbit shift": -0.6, "PBE0-D3(BJ) zero-point energy": -14.2, "heating to 298 K": 4.7}, "PBE0-D3(BJ)_entropy_at_298_K_J_per_mol_K": 133, "ωB97M-V_Gibbs_energy_at_1_bar_kJ_per_mol": {"298 K": 133, "500 K": 106, "700 K": 79}, "D3(BJ)_dispersion's_part_of_PBE0's_value_kJ_per_mol": 2.1}, "the_broken_bond_in_PBE0-D3(BJ)": {"ligand": "OH", "distances_Å": {"In–O": 2.004}, "bond_order": 0.86, "relaxed_force_constant_N_per_m": 255, "ligand's_intrinsic_charge_e": -0.45, "ligand's_Bader_charge_e": -0.59, "electronic_energy_to_part_the_unrelaxed_fragments_kJ_per_mol": 185, "their_relaxation_afterwards_kJ_per_mol": {"the rest": -3, "the ligand": 0}}, "ceilings_on_the_rate": {"method": "A rough ceiling, as no path was searched: the equilibrium constant, times the rate at which the two products would rejoin if every collision of hard spheres 5 Å across did so, and at most kT/h. A barrier to rejoining, a change of spin or the need to line up makes the real rate lower, perhaps by powers of ten. It's the forward rate alone, in the high-pressure limit, so a small molecule at a reactor's pressure can be far slower, and a surface far faster. The rates aren't checked against measurements, and an error of 10 kJ/mol changes one 8-fold at 300 °C. The methods share their entropies, whose error can be tenfold too, and isn't in the spread.", "200 °C": {"log10_of_the_rate_per_s": {"ωB97M-V": -2.1, "PBE0-D3(BJ)": -2.2, "r²SCAN-D4": -3.7, "ωB97M(2)": -2.3, "CCSD(T)": -0.9}, "spread_across_methods_in_powers_of_ten": 2.8, "in_ωB97M-V": {"set_by": "the products' parting", "ΔH_kJ_per_mol": 172, "log10_of_the_prefactor_of_exp(−ΔH/RT)_per_s": 16.9}}, "300 °C": {"log10_of_the_rate_per_s": {"ωB97M-V": 1.2, "PBE0-D3(BJ)": 1.1, "r²SCAN-D4": -0.1, "ωB97M(2)": 1.0, "CCSD(T)": 2.2}, "spread_across_methods_in_powers_of_ten": 2.3, "in_ωB97M-V": {"set_by": "the products' parting", "ΔH_kJ_per_mol": 172, "log10_of_the_prefactor_of_exp(−ΔH/RT)_per_s": 16.8}}, "400 °C": {"log10_of_the_rate_per_s": {"ωB97M-V": 3.5, "PBE0-D3(BJ)": 3.4, "r²SCAN-D4": 2.3, "ωB97M(2)": 3.3, "CCSD(T)": 4.3}, "spread_across_methods_in_powers_of_ten": 2.0, "in_ωB97M-V": {"set_by": "the products' parting", "ΔH_kJ_per_mol": 171, "log10_of_the_prefactor_of_exp(−ΔH/RT)_per_s": 16.8}}}, "species": [{"species": "In(OH)2", "name": "dihydroxoindium", "formula": "H2InO2", "spin": "doublet", "⟨S²⟩_in_ωB97M-V": 0.758, "starts_relaxed": {"by the learned potential": 32, "by DFT, until clearly higher": 4}, "in_PBE0-D3(BJ)": {"bonds_to_the_centre": [{"ligand": "OH", "count": 2, "distances_Å": {"In–O": 2.004}, "bond_order": 0.86, "relaxed_force_constant_N_per_m": 255, "ligand's_intrinsic_charge_e": -0.45}], "angles_degrees": {"O–In–O": [113]}, "centre's_charge_e": {"intrinsic": 0.91, "Bader": 1.19}, "centre's_intrinsic_spin_population": 0.64, "dipole_moment_D": 3.53, "highest_filled_level_eV": -6.45, "orbital_gap_eV": 2.84, "zero_point_energy_kJ_per_mol": 66.2, "entropy_at_298_K_J_per_mol_K": 306, "strongest_harmonic_infrared_bands_[cm⁻¹,km/mol]": [[272, 139], [561, 120], [740, 50], [788, 105], [3899, 136]], "atoms_Å": "In 0.000 0.000 0.000; O 0.098 1.454 -1.375; H 0.988 1.623 -1.691; O -1.864 -0.322 0.661; H -1.927 -1.029 1.306"}}, {"species": "In(OH)", "name": "hydroxoindium", "formula": "HInO", "spin": "singlet", "spins_tried": ["singlet", "triplet"], "starts_relaxed": {"by the learned potential": 14, "by DFT, until clearly higher": 6}, "in_PBE0-D3(BJ)": {"bonds_to_the_centre": [{"ligand": "OH", "count": 1, "distances_Å": {"In–O": 2.022}, "bond_order": 0.86, "relaxed_force_constant_N_per_m": 235, "ligand's_intrinsic_charge_e": -0.54}], "centre's_charge_e": {"intrinsic": 0.55, "Bader": 0.71}, "dipole_moment_D": 1.95, "highest_filled_level_eV": -6.8, "orbital_gap_eV": 5.38, "zero_point_energy_kJ_per_mol": 29.4, "entropy_at_298_K_J_per_mol_K": 256, "strongest_harmonic_infrared_bands_[cm⁻¹,km/mol]": [[456, 91], [547, 93], [3920, 34]], "atoms_Å": "In 0.000 0.000 0.000; O -0.841 1.158 -1.429; H -0.394 1.818 -1.960"}}, {"species": "OH", "name": "hydroxyl radical", "formula": "HO", "smiles": "[OH]", "spin": "doublet", "⟨S²⟩_in_ωB97M-V": 0.753}], "run_times": ["search over shapes, conformers and spins, with the learned potential OrbMol-v2, 3 runs (2 to 5 atoms): 10 to 27 s each on 4 vCPUs (AMD EPYC, Intel Xeon).", "PBE0-D3(BJ) relaxations and vibrations, in the DFT code, 3 runs (2 to 5 atoms): 5 to 126 s each on 4 vCPUs (AMD EPYC).", "single points in four functionals, with PBE0's charges and bond orders, in the DFT code, 3 runs (2 to 5 atoms): 8 to 49 s each on 4 vCPUs (AMD EPYC).", "PBE0 single points without and with spin–orbit coupling, in the DFT code, 3 runs (2 to 5 atoms): 4 to 19 s each on 4 vCPUs (AMD EPYC).", "CCSD(T) in a triple-zeta basis, and MP2 in a quadruple-zeta one, in the DFT code (5 atoms): 29 s on 8 vCPUs (AMD EPYC).", "CCSD(T) in a triple-zeta basis, and MP2 in a quadruple-zeta one, in the DFT code, 2 runs (2 to 3 atoms): 3 to 7 s each on 4 vCPUs (AMD EPYC).", "PBE0-D3(BJ) single points of the two unrelaxed fragments, in the DFT code (3 atoms): 8 s on 4 vCPUs (AMD EPYC)."]}